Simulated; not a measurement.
{"formula": "CsZn2MnI8", "space_group": "R-3", "property": "Bader charges", "method": {"name": "r²SCAN+U+rVV10 (U = 1.7 eV on Mn), with Bader's analysis of the density", "program": "our DFT code", "known_error": "In our tests on over 100 crystals, our DFT code's and VASP's mean charges of an element differed by 0.01 e in the median, and by about 0.3 e at most, in perchlorates, where our DFT code's match a calculation with all the electrons."}, "notes": ["A Bader charge is not an oxidation state: in a salt it's usually smaller, and in an alloy it also counts how the atoms share the space.", "Our own script averages the atoms' charges, and gives any maximum of the density on a bond between two like atoms of a non-metal or metalloid to those atoms.", "Electrons between the atoms, as in an electride, count as an atom's unless the density has a maximum there.", "The values leave out spin–orbit coupling.", "The remaining notes are on the crystal's structure and ground state.", "r²SCAN+U+rVV10 can choose the wrong magnetic order, or give one to a crystal that really has none."], "caution": "The crystal's structure or ground state is in some doubt; see the notes after the results.", "values": {"mean_charges_e": {"Cs": 0.84, "Zn": 0.8, "Mn": 1.22, "I": -0.46}, "mean_basin_volumes_Å3": {"Cs": 40.5, "Zn": 15.4, "Mn": 13.4, "I": 45.2}}, "structure": {"cell": {"a": 7.102, "c": 30.683}, "sites": [["Cs", "3a", 0, 0, 0], ["Zn", "6c", 0, 0, 0.2476], ["Mn", "3b", 0, 0, 0.5], ["I", "6c", 0, 0, 0.3318], ["I", "18f", -0.0054, 0.3482, 0.2218]], "relaxed_in": "r²SCAN+U+rVV10 (U = 1.7 eV on Mn)", "starting_structure": "a calculated one from the Alexandria database"}, "ground_state": {"method": "r²SCAN+U+rVV10", "program": "our DFT code", "energy_above_hull_meV_per_atom": 72, "magnetic_order": "ferromagnetic"}, "notes_on_the_results": {"notes": ["The remaining notes are on the crystal's structure and ground state.", "The crystal's relaxation moved far from the starting structure.", "The ground state's Fermi level lies about 0.1 eV below a gap of about 2.9 eV, with 1 hole between them for every 12 atoms.", "The crystal comes out as a metal with its U, which suits insulators: a U favours moments, and an order of charges or orbitals that would open a gap can be missed."]}, "run_times": {"this_property": ["Our DFT code, r²SCAN+U+rVV10 single point with Bader charges (12 atoms, 196 k-points, spin-polarised): 83 s on 16 vCPUs (Intel Xeon)."]}}